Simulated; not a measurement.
{"property": "core-level binding energies and their shifts (XPS)", "surface": "amorphous Al₂O₃ with 7.2 F per nm²", "species": "C4F6 (hexafluorobutadiene), adsorbed whole. 1 of its F is bonded to 1 Al of the surface.", "structure_from": "r²SCAN+rVV10 in our DFT code relaxed it, after a search with a learned potential. It's the lowest structure found in which the adsorbate stays whole, and its reactions, which may lead lower, weren't searched for. In that functional it lies at -0.96 eV from the clean slab and the free adsorbate.", "series": ["Core levels after adsorption of the fluorocarbons on amorphous Al₂O₃ with 7.2 F per nm², changing the carbon frame"], "slab": "The slab was cut from a glass that the learned potential PET-MAD-S 1.6 quenched from the melt, and that r²SCAN+rVV10 relaxed to zero stress. Its lower part is held, and carries three split water molecules. That potential placed the water, and annealed the slab, and r²SCAN+rVV10 then chose among several forms. The top's F atoms took the places of the hydroxyls from four split water molecules. Here its cell has 36 Al, 53 O, 14 F, 6 H and 4 C in all, on 1.11 nm², which makes 0.90 of the added species per nm². This is one patch of 1.1 nm² of one glass, whose sites differ from each other and from other patches'. The clean face is metastable, as a rearranged form of a slab of 103 atoms lies about 1.2 eV lower in r²SCAN+rVV10.", "definition": "A binding energy is the energy that takes one electron out of that atom's core shell, with the other electrons relaxed and the nuclei held, as in the main line of an X-ray photoelectron spectrum (XPS). It counts from the clean face's vacuum level, with the substrate's own lines held where they are on the clean face, as spectra are aligned in practice. A measured spectrum counts from the sample's Fermi level, and so lies several eV lower, so it's the distances between the lines here, the substrate's included, that compare with one. A shift is this line less the other, so that a positive one is a higher binding energy. Its initial-state part is the change in the depth of the shell's Kohn–Sham level without a hole, and its final-state part is the rest, which is negative where the hole is better screened. Satellites, multiplets and vibrations are left out.", "method": "Plane-wave PAW DFT in VASP 6.6.1, in r²SCAN, HSE06 and PBEsol, all on that one structure, with a cutoff of 450 eV, real-space projectors, Gaussian smearing of 0.05 eV, the Γ point, and the Coulomb kernel cut off across the vacuum. The PAW files are Al_GW, O, F, H and C. Each energy is the difference of two self-consistent total energies, with and without the hole (ΔSCF). The hole is spherical and has no spin, and the rest of the core is frozen. The runs have no spin. The electron leaves the slab. Our own classical correction turns the thin slab, with a hole in every cell, into a thick solid with one hole. It treats the hole as a charge in a layered dielectric (after Komsa and Pasquarello, Phys. Rev. Lett. 110, 095505, 2013), whose permittivity is the slab's own answer to a field in r²SCAN. With a hole the bands' fillings are held, with few or no empty bands, so VASP's warnings of too few bands and of their order are expected. The energy is minimised until a step gains under 3 meV, or for at most 16 steps (twice, if those still gain over 30), in PBEsol from the ground state's orbitals, and then in each other functional from the last one's. That aims at the state which grows out of the ground state, though where the hole pulls an empty level down, electrons can drift into it. Charges are Bader's, from critic2, and count the hole's own. They're only a rough guide to a shift, since a hole makes its atom's basin swell, and the border between two atoms of one element moves easily. So a species' gain of Bader electrons overstates what the hole draws from the slab, most of all where its atom is bonded to the surface. A bond here is a distance within about 0.4 Å of the sum of two covalent radii.", "scale": "The calculation gives only differences, so each functional is made to match one measured line of each element, which no shift depends on: F 1s at 694.31 eV in HF gas (as given by Beach, 1985); C 1s at 290.84 eV in CH4 gas (as given by Wang and Chong, 2025); Al 2p3/2 at 72.7 eV from the Fermi level in aluminium (as given by Preobrajenski et al., 2021), with HSE06 made to match r²SCAN on AlCl3 gas instead; O 1s at 539.9 eV in H2O gas (as given by Ozaki et al., 2016). ", "known_errors": "Our lab check was on OH, water and small molecules on oxides, half of them on TiO₂. r²SCAN missed 14 measured shifts between two lines of one element in one sample by 0.30 eV on average, or 11% of their mean size (HSE06 by 0.31 eV and PBEsol by 0.29 eV), and by 1.1 at most, and had the right sign in 14 of the 14 of 0.2 eV or more. It missed 4 distances between lines of unlike elements by 0.34 eV on average, or 0.16% (HSE06 by 0.26 eV and PBEsol by 0.53 eV), and by 0.5 at most. That met our own marks. It had no case like this one, with such a species on this sort of substrate, so these values' errors may be larger. The scale of Al is set in a metallic crystal, and carries over to other materials less well. On such scales r²SCAN's binding energies of gases were off from measurements by -0.1 to +0.1 eV for Sn, -1.2 to -0.3 eV for Ti, -1.1 to -0.3 eV for Cr, +0.3 to +0.4 eV for Fe and +0.2 to +0.9 eV for Co (at most 0.3%), and no other element was tested. A distance between such a line and another element's has that error too, and shifts between like compounds should be surer. On the molecules by which we chose the PAW files, r²SCAN's shifts differed on average from those of all-electron PySCF, whose whole core relaxes, by 0.03 eV for F (3%; 8 molecules; 0.01 eV in the final-state part alone), 0.05 eV for C (1%; 10 molecules; 0.03 eV in the final-state part alone), 0.15 eV for Al (6%; 6 molecules; 0.09 eV in the final-state part alone) and 0.03 eV for O (2%; 8 molecules; 0.05 eV in the final-state part alone). In tests on a few insulators and semiconductors, a line moved by 0.03 eV on average and 0.16 at most with the holes twice as far apart, at the same coverage (21 holes, in PBEsol); by 0.03 eV on average and 0.10 at most with a thicker slab (9 holes, in PBEsol); by 0.01 eV on average and 0.08 at most with a finer k-mesh (15 holes, in PBEsol); by 0.03 eV on average and 0.13 at most with a cutoff of 600 eV and exact projectors (9 holes, in r²SCAN). Between our thin slabs of one compound, the distance of the substrate's own lines from each other varies by up to about 0.4 eV (0.7 in SrTiO₃). No shift of a surface species from a free molecule was checked against measurements, and such a one also has the error of the face's vacuum level. The lines are for this coverage, and include the field of the species in the other cells. In three PBEsol tests outside metals, a quarter of the coverage moved a line by 0.14 to 0.37 eV, or 14 to 27% of the species' change to the vacuum level. A line also depends on its structure: bonds 0.02 Å shorter moved one molecule's Hf 4f by 0.22 eV.", "substrate": {"about": "Its own lines are of a hole on one atom near the clean slab's middle, which is only 5 Å under its outermost atoms, moved by their initial-state shifts to the mean of that element's atoms there.", "binding_energy_eV": {"Al 2p3/2": {"r²SCAN": 81.18, "HSE06": 81.2, "PBEsol": 80.92}, "O 1s": {"r²SCAN": 537.72, "HSE06": 537.72, "PBEsol": 537.74}}, "standard_deviation_of_those_atoms'_levels_in_r²SCAN_eV": {"Al": 0.41, "O": 0.36}, "electronic_permittivity_in_the_slab's_middle_in_r²SCAN": 2.7, "change_of_the_vacuum_level_from_the_clean_face's_in_r²SCAN_eV": -0.62}, "lines": [{"line": "F 1s", "atom": "F1", "which_is": "F in C4F6, bonded to C, and to Al of the surface", "atoms_like_it_with_itself": 1, "bond_lengths_ang": {"C": [1.41], "surface Al": [2.03]}, "height_over_the_clean_face's_outermost_heavy_atom_ang": 0.1, "binding_energy_eV": {"r²SCAN": 694.74, "HSE06": 694.79, "PBEsol": 694.62}, "shifts": [{"from": "free C4F6's F bonded to C (the one at 693.71 eV in r²SCAN, 1.35 Å from its heavy neighbour)", "eV": {"r²SCAN": 1.03, "HSE06": 1.02, "PBEsol": 0.92}, "initial-state_part_in_r²SCAN_eV": 2.29, "final-state_part_in_r²SCAN_eV": -1.26}], "in_r²SCAN": {"bader_charge_without_and_with_the_hole_e": [-0.69, 0.01], "species'_gain_of_bader_electrons_with_the_hole": 0.08, "correction_for_the_hole's_images_already_included_eV": 3.03}}, {"line": "C 1s", "atom": "C2", "which_is": "C in C4F6, bonded to 2 F and C", "atoms_like_it_with_itself": 1, "bond_lengths_ang": {"F": [1.3, 1.3], "C": [1.34]}, "height_over_the_clean_face's_outermost_heavy_atom_ang": 0.4, "binding_energy_eV": {"r²SCAN": 296.44, "HSE06": 296.62, "PBEsol": 296.23}, "shifts": [{"from": "free C4F6's C bonded to 2 F and C", "eV": {"r²SCAN": 0.35, "HSE06": 0.35, "PBEsol": 0.27}, "initial-state_part_in_r²SCAN_eV": 1.13, "final-state_part_in_r²SCAN_eV": -0.78}], "in_r²SCAN": {"bader_charge_without_and_with_the_hole_e": [1.19, 0.31], "species'_gain_of_bader_electrons_with_the_hole": 0.07, "correction_for_the_hole's_images_already_included_eV": 3.1}}, {"line": "C 1s", "atom": "C3", "which_is": "C in C4F6, bonded to 2 F and C", "atoms_like_it_with_itself": 1, "bond_lengths_ang": {"F": [1.3, 1.3], "C": [1.33]}, "height_over_the_clean_face's_outermost_heavy_atom_ang": 1.6, "binding_energy_eV": {"r²SCAN": 296.88, "HSE06": 297.07, "PBEsol": 296.65}, "shifts": [{"from": "free C4F6's C bonded to 2 F and C", "eV": {"r²SCAN": 0.78, "HSE06": 0.8, "PBEsol": 0.68}, "initial-state_part_in_r²SCAN_eV": 1.53, "final-state_part_in_r²SCAN_eV": -0.75}], "in_r²SCAN": {"bader_charge_without_and_with_the_hole_e": [1.17, 0.32], "species'_gain_of_bader_electrons_with_the_hole": 0.07, "correction_for_the_hole's_images_already_included_eV": 3.15}}, {"line": "F 1s", "atom": "F4", "which_is": "F in C4F6, bonded to C", "atoms_like_it_with_itself": 1, "bond_lengths_ang": {"C": [1.35]}, "height_over_the_clean_face's_outermost_heavy_atom_ang": 1.1, "binding_energy_eV": {"r²SCAN": 693.87, "HSE06": 693.93, "PBEsol": 693.81}, "shifts": [{"from": "free C4F6's F bonded to C (the one at 693.71 eV in r²SCAN, 1.35 Å from its heavy neighbour)", "eV": {"r²SCAN": 0.16, "HSE06": 0.16, "PBEsol": 0.11}, "initial-state_part_in_r²SCAN_eV": 0.93, "final-state_part_in_r²SCAN_eV": -0.77}], "in_r²SCAN": {"bader_charge_without_and_with_the_hole_e": [-0.64, 0.07], "species'_gain_of_bader_electrons_with_the_hole": 0.05, "correction_for_the_hole's_images_already_included_eV": 3.15}}, {"line": "F 1s", "atom": "F5", "which_is": "F in C4F6, bonded to C", "atoms_like_it_with_itself": 4, "bond_lengths_ang": {"C": [1.3]}, "height_over_the_clean_face's_outermost_heavy_atom_ang": 0.1, "binding_energy_eV": {"r²SCAN": 694.85, "HSE06": 694.87, "PBEsol": 694.74}, "shifts": [{"from": "free C4F6's F bonded to C (the mean of 4 such atoms, at 694.78 eV in r²SCAN)", "eV": {"r²SCAN": 0.07, "HSE06": 0.04, "PBEsol": -0.02}, "initial-state_part_in_r²SCAN_eV": 0.93, "final-state_part_in_r²SCAN_eV": -0.86}], "in_r²SCAN": {"bader_charge_without_and_with_the_hole_e": [-0.65, 0.07], "species'_gain_of_bader_electrons_with_the_hole": 0.05, "range_of_the_like_atoms'_initial-state_shifts_from_this_one_eV": [-0.08, 0.32], "correction_for_the_hole's_images_already_included_eV": 3.04}}, {"line": "C 1s", "atom": "C6", "which_is": "C in C4F6, bonded to 2 C and F", "atoms_like_it_with_itself": 2, "bond_lengths_ang": {"C": [1.34, 1.42], "F": [1.35]}, "height_over_the_clean_face's_outermost_heavy_atom_ang": 0.8, "binding_energy_eV": {"r²SCAN": 294.36, "HSE06": 294.49, "PBEsol": 294.24}, "shifts": [{"from": "free C4F6's C bonded to 2 C and F", "eV": {"r²SCAN": 0.19, "HSE06": 0.17, "PBEsol": 0.14}, "initial-state_part_in_r²SCAN_eV": 1.01, "final-state_part_in_r²SCAN_eV": -0.82}], "in_r²SCAN": {"bader_charge_without_and_with_the_hole_e": [0.85, -0.54], "species'_gain_of_bader_electrons_with_the_hole": 0.06, "range_of_the_like_atoms'_initial-state_shifts_from_this_one_eV": [0.0, 0.31], "correction_for_the_hole's_images_already_included_eV": 3.1}}, {"line": "Al 2p3/2", "atom": "Al7", "which_is": "surface Al bonded to F and 4 O, and to F of the species", "atoms_like_it_with_itself": 1, "bond_lengths_ang": {"F": [1.8], "O": [1.83, 1.88, 1.9, 1.99], "species F": [2.03]}, "height_over_the_clean_face's_outermost_heavy_atom_ang": -1.9, "binding_energy_eV": {"r²SCAN": 82.06, "HSE06": 82.07, "PBEsol": 81.72}, "shifts": [{"from": "the substrate's own line", "eV": {"r²SCAN": 0.88, "HSE06": 0.88, "PBEsol": 0.8}, "initial-state_part_in_r²SCAN_eV": 0.71, "final-state_part_in_r²SCAN_eV": 0.17}], "in_r²SCAN": {"bader_charge_without_and_with_the_hole_e": [2.53, 3.0], "correction_for_the_hole's_images_already_included_eV": 2.74}}], "agreement_of_the_functionals": {"shifts_whose_sign_they_agree_on": 6, "shifts_whose_sign_they_disagree_on": 0, "other_shifts_within_0.1_eV_of_zero_in_one_or_more": 1, "their_mean_span": "0.08 eV, or 17% of the shifts' mean size"}, "clean_face's_top_atoms'_binding_energies_in_r²SCAN_eV": ["F bonded to 2 Al, 0.0 Å deep: 692.31", "F bonded to 2 Al, 1.3 Å deep: 693.33", "Al bonded to 2 F and 2 O, 1.0 Å deep: 81.18", "Al bonded to 2 F and 2 O, 2.4 Å deep: 81.94", "F bonded to Al, 0.5 Å deep: 690.53", "F bonded to Al, 1.5 Å deep: 691.86", "Al bonded to 2 F and 3 O, 1.5 Å deep: 81.08", "Al bonded to F and 4 O, 2.0 Å deep: 82.10", "Al bonded to 4 O and 2 F, 2.7 Å deep: 81.97", "Al bonded to 4 O, 2.9 Å deep: 80.53", "Al bonded to 4 O, 2.7 Å deep: 81.53"], "structure": {"about": "In Å, with z along the outward normal. The atoms with lines are numbered, and the rest of the species and the slab's nearest atoms follow.", "cell_ang": [[10.363, 0.0, 0.0], [-0.074, 10.699, 0.0], [0.0, 0.0, 24.0]], "atoms": ["F1 0.00 0.00 0.00", "C2 -3.05 -1.70 0.32", "C3 -0.06 -1.74 1.50", "F4 -2.69 0.47 1.01", "F5 -2.69 -2.89 -0.05", "C6 -2.19 -0.74 0.67", "Al7 0.48 -0.13 -1.96", "F -4.34 -1.55 0.36", "C -0.78 -0.90 0.76", "F 1.25 -1.77 1.48", "F -0.58 -2.60 2.32", "F 1.80 0.95 -1.38", "O -1.02 -1.13 -2.24", "O 1.51 -1.69 -1.84", "O -0.71 1.27 -2.43", "O 1.41 0.12 -3.70", "Al -2.06 0.18 -2.86", "F 1.06 -3.99 -0.11", "Al 2.77 1.18 -2.88", "Al 2.35 -1.51 -3.52", "F 3.66 -2.85 -0.38", "F 7.42 -4.76 -2.19", "Al -0.57 -2.62 -3.05", "O 6.36 -1.92 -2.60", "Al 2.20 -3.16 -1.10", "Al -0.15 2.71 -3.28", "O 0.85 -2.54 -4.13", "Al 6.77 -3.45 -3.18", "O 3.71 -0.35 -2.76", "O -0.39 -4.10 -2.17", "O 1.64 2.73 -3.30", "Al 5.42 -0.57 -2.96", "O -3.73 0.73 -2.38"]}, "run_times": ["the ground state of a slab in VASP, in PBEsol and then r²SCAN and then HSE06, with its answer to a field (113 atoms): 1,000 s on 16 vCPUs (AMD EPYC).", "a core hole of a slab in VASP, in PBEsol and then r²SCAN and then HSE06, 7 runs (113 atoms): 436 to 679 s each on 16 vCPUs (AMD EPYC, Intel Xeon)."]}